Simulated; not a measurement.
{"formula": "Ni3RhZn4", "space_group": "Pmmm", "property": "electric field gradients and quadrupole couplings", "method": {"name": "r²SCAN", "program": "our DFT code", "known_error": "In our tests on 74 crystals, 83 quadrupole couplings of various elements lay typically 10% from the measured ones, and within 25% four times in five, though small ones can be far off."}, "notes": ["The gradients are for atoms at rest. Vzz is the tensor's principal value of largest size. A coupling is the size of eQVzz/h, for the isotope's tabulated quadrupole moment Q (Stone, IAEA, INDC(NDS)-0833, 2021). A site's number counts its element's sites in the structure's order."], "caution": "Some of these results are doubtful; see the notes after them.", "structure": {"cell": {"a": 3.014, "b": 4.005, "c": 7.983}, "sites": [["Ni", "1a", 0, 0, 0], ["Ni", "2r", 0, 0.5, 0.2441], ["Rh", "1c", 0, 0, 0.5], ["Zn", "1f", 0.5, 0.5, 0], ["Zn", "1h", 0.5, 0.5, 0.5], ["Zn", "2s", 0.5, 0, 0.242]], "relaxed_in": "r²SCAN", "starting_structure": "a calculated one from the Alexandria database"}, "values": {"sites": {"Ni1": {"Vzz_1e21_V_per_m2": -0.47, "asymmetry": 0.77, "isotope": "61Ni", "quadrupole_coupling_size_MHz": 1.83, "highest_NQR_line_MHz": 1.0}, "Ni2": {"Vzz_1e21_V_per_m2": 1.3, "asymmetry": 0.17, "isotope": "61Ni", "quadrupole_coupling_size_MHz": 5.11, "highest_NQR_line_MHz": 2.57}, "Rh": {"Vzz_1e21_V_per_m2": null}, "Zn1": {"Vzz_1e21_V_per_m2": -0.59, "asymmetry": 0.72, "Vzz_axis": "along a", "isotope": "67Zn", "quadrupole_coupling_size_MHz": 1.73, "highest_NQR_line_MHz": 0.48}, "Zn2": {"Vzz_1e21_V_per_m2": 3.25, "asymmetry": 0.65, "Vzz_axis": "along c", "isotope": "67Zn", "quadrupole_coupling_size_MHz": 9.58, "highest_NQR_line_MHz": 2.69}, "Zn3": {"Vzz_1e21_V_per_m2": 1.64, "asymmetry": 0.39, "Vzz_axis": "along b", "isotope": "67Zn", "quadrupole_coupling_size_MHz": 4.84, "highest_NQR_line_MHz": 1.41}}}, "ground_state": {"method": "r²SCAN", "program": "our DFT code", "energy_above_hull_meV_per_atom": 3, "magnetic_order": "none"}, "notes_on_the_results": {"notes": ["In 10²¹ V/m², Vzz comes out as −0.28 (asymmetry 0.79) at Rh. That isn't given as a value, since it changes much with the k-points.", "At Zn1, a coarser mesh of k-points changes the gradient by 5%.", "The gradient at Ni1 and Ni2 is less sure than the known error says. In our repeats of gradients over 0.3 × 10²¹ V/m² that passed our other checks, our DFT code's and VASP's sizes differed by over a quarter at 17 of 48 sites of Ni and 12 of 44 of Ir, against 4% of all others.", "At Ni1 and Ni2, a coarser mesh of k-points may change the gradient by up to a quarter, or by 0.04 × 10²¹ V/m² where it is small."]}, "run_times": {"this_property": ["Our DFT code, r²SCAN single point with electric field gradients, 2 runs (8 atoms): 14 s (1,920 k-points) and 30 s (3,990 k-points) on 16 vCPUs (AMD EPYC)."]}}